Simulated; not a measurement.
{"formula": "Ca4AsNSe", "space_group": "I4mm", "property": "second-order optical susceptibility", "method": {"name": "r²SCAN perturbation theory to third order, for the electrons at low frequency with the ions held", "program": "The DFT code, with our own scripts for the figures over directions", "known_error": "In our tests on CdTe, ZnGeP₂, GaAs and ZnO, whose gaps in r²SCAN are under 1.5 eV, the largest entries were 1.2, 1.2, 1.35 and 3.2 times those measured with infrared light (ZnO's by Zu et al., arXiv:2304.14532), and a smaller entry was far rougher."}, "notes": ["The response has local fields but no excitons, and keeps r²SCAN's own gap, which is about 1.3 eV on its k-mesh, though a mesh can miss the band edges.", "d is half of χ⁽²⁾, in Voigt's notation with x, y and z along a, b and c. Symmetry, and Kleinman's at low frequency, gives the entries that aren't listed, and all change sign in the inverted crystal.", "A powder's d is Kurtz and Perry's root mean square over orientations, which ignores phase matching. The largest d is a size, without its sign.", "The remaining notes are on the crystal's structure and ground state.", "The gap in r²SCAN is typically 20 to 30% too narrow, by our tests."], "structure": {"cell": {"a": 4.637, "c": 15.121}, "sites": [["Ca", "2a", 0, 0, 0], ["Ca", "2a", 0, 0, 0.3279], ["Ca", "4b", 0, 0.5, 0.1597], ["As", "2a", 0, 0, 0.5237], ["N", "2a", 0, 0, 0.1725], ["Se", "2a", 0, 0, 0.8047]], "relaxed_in": "r²SCAN", "starting_structure": "a calculated one from the Alexandria database"}, "values": {"powder_d_pm_per_V": 3.14, "largest_d_with_pump_and_harmonic_polarised_alike_pm_per_V": 3.67, "light_polarised_for_that_d": "at θ = 56° from z, at any φ", "d_pm_per_V": {"d31": -3.26, "d33": 0.5}, "refractive_indices_for_light_polarised": {"across c": 2.575, "along c": 2.481}, "miller_ratio_pm_per_V": 0.019}, "ground_state": {"method": "r²SCAN", "program": "dft", "energy_above_hull_meV_per_atom": 34, "magnetic_order": "none"}, "notes_on_the_results": {"notes": ["Miller's ratio is the powder's d over the cube of the mean linear susceptibility. The run bounds its own numerical error at 0.03 pm/V in an entry of d."]}, "run_times": {"this_property": ["r²SCAN DFPT Raman tensors and χ⁽²⁾ with their ground state (7 atoms, 5×5×5 k-mesh, 8×8×8 k-mesh for the density and further k-points of its own for the field's response): 1.7 min on 16 vCPUs (Intel Xeon)."]}}